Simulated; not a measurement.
{"material": "amorphous SiO₂/largely crystalline HfO₂ with an oxide layer of 75% V and 25% Ge", "family": "dipole layers between amorphous silica and largely crystalline hafnia", "design": {"dopant": "Ge", "codopant": "V", "share": 75}, "added_cations_1e14_per_cm2": {"Ge": 1.81, "V": 5.44}, "method": "Learned potentials made this structure. NEP89 quenched the two films, and PET-MAD relaxed them, and then, with every mass set to 25 u, melted the middle of the stack at 5000 K, held it at 3200 K for 4.5 ps, cooled it to 1400 K in 9 ps and then to 100 K, and relaxed it. r²SCAN at 500 eV (PAW, Γ point, dipole correction) then relaxed it for up to 12 steps, towards 0.12 eV/Å. Atoms tagged 0 stayed where the potentials put them, and those tagged 2 moved as one body. The undoped stacks' and crystalline oxides' values were calculated beforehand in the DFT code, with the same PAW files. A threshold shift is the vacuum step of a blank, which is the same stack with a layer of HfO₂, less this stack's.", "check_against_measurements": "This method missed its check: for six elements, differences between mean shifts were 0.32 V off, where 0.25 was allowed and predicting no change gives 0.44. That supports a large change's direction, and not its size. The other quantities are unchecked. No measured shift was compared for Ge. No measured shift was compared for V.", "limits": "There is no silicon channel, gate metal or fixed charge, and the layer was put at the interface by hand. The potentials have no explicit long-range electrostatics. PET-MAD's energies favour large dipoles more than r²SCAN's do, so it probably exaggerates differences between layers. The slab's free faces can set its gap. The melt's height is fixed by an assumed volume for each oxide, which the added thickness mostly repeats.", "note": "This is one small glass. Its step scatters from glass to glass by 0.6 to 1.2 V, depending on the layer, so only the mean of many is a prediction. A state's shares are as the DFT code divides it among the atoms, and another division would give other shares.", "zero_of_the_shifts": "The blank only adds HfO₂ to HfO₂, which should shift nothing, yet its vacuum step lies 0.26 ± 0.05 V from that of the stack with no layer, for an unknown cause. So the zero of these shifts is unsure by about that much, and those from the blank were mostly more negative than the measured ones.", "threshold_shift_of_all_cells_V": {"mean": -0.283, "standard_error": 0.065, "cells": 126, "mean_from_the_stack_with_no_layer": -0.012}, "r2SCAN": {"vacuum_step_hafnia_less_silica_eV": -1.59, "slab_gap_eV": 2.336, "highest_filled_state_shares": {"O": 0.95, "Si": 0.0, "Hf": 0.05, "V": 0.0, "Ge": 0.0}, "lowest_empty_state_shares": {"O": 0.24, "Si": 0.0, "Hf": 0.03, "V": 0.72, "Ge": 0.0}, "threshold_shift_V": 0.822, "largest_force_left_eV_per_angstrom": 0.043, "dopants": {"Ge": {"effective_coordination_number": 3.98, "oxygen_bond_angstrom": 1.749, "share_of_its_oxygens_on_Si": 0.43, "share_of_its_oxygens_on_Hf": 0.29}, "V": {"effective_coordination_number": 3.89, "oxygen_bond_angstrom": 1.723, "share_of_its_oxygens_on_Si": 0.12, "share_of_its_oxygens_on_Hf": 0.8}}, "Si_O_Si_bridges": 44, "oxygens_on_one_Si": 8, "O_O_bonds": 0}, "structure_from_the_learned_potentials": {"cell_angstrom": [10.5, 10.5, 30.0], "elements": "O Si Si O O Si Si O O Si O O O O O O Si Si O O O O O Si O O O O O Si O O Si Si Si O O O O O Si O Si O O Si O Si O O O O O O Si Si Si O Si O Si O O O O O Si Si Si O O O O O Hf O O O O O Hf O Hf O Hf O O O O Hf O O O O O Hf O Hf Hf O Hf O O Hf Hf O O O O Hf O O Hf O O Hf Hf O Hf Hf O Hf Hf O O O Hf O O O O Hf O Hf O O Hf Hf O O O O O O O O O V O O V O O V V V O Ge O Ge O O O V O O O O O O O", "tags": "100010010110110111110011000011111010011100101100100110011100101100100111222212212121221211222221122221211212112212211212111111212112211222111111111111111111111111111111111", "positions_angstrom": [[0.845, 4.032, 10.637], [0.858, 0.258, 6.632], [0.683, 7.931, 6.284], [0.767, 7.976, 7.914], [8.731, 0.056, 11.348], [5.648, 7.048, 6.538], [1.409, 3.101, 6.697], [5.043, 3.9, 12.357], [6.904, 7.275, 5.486], [2.593, 0.233, 10.875], [9.893, 8.712, 12.724], [8.52, 2.298, 8.159], [7.624, 1.508, 13.161], [4.146, 0.39, 10.427], [2.857, 6.079, 8.003], [2.376, 0.024, 12.466], [3.328, 7.317, 11.621], [7.363, 0.781, 11.73], [8.031, 7.978, 11.098], [2.043, 9.379, 10.15], [10.346, 3.455, 6.438], [1.143, 9.414, 5.75], [4.925, 5.054, 14.761], [9.242, 9.038, 11.298], [4.306, 6.373, 5.882], [8.108, 4.556, 6.938], [7.948, 8.412, 7.57], [8.141, 2.042, 5.686], [6.146, 10.241, 11.965], [7.851, 2.764, 9.599], [9.52, 5.829, 11.382], [2.548, 6.52, 10.444], [5.309, 5.326, 11.563], [8.178, 8.204, 5.95], [5.223, 9.722, 10.74], [1.36, 10.481, 8.154], [1.685, 6.778, 5.756], [1.882, 1.633, 10.521], [6.262, 9.487, 9.526], [2.115, 7.89, 12.496], [8.206, 0.493, 6.24], [6.148, 6.028, 7.686], [9.984, 4.275, 11.436], [6.993, 0.261, 7.334], [1.312, 2.027, 16.05], [2.414, 9.202, 13.414], [1.627, 2.932, 8.284], [8.802, 3.104, 6.763], [10.084, 9.012, 9.917], [5.395, 8.51, 7.268], [6.852, 3.969, 9.189], [8.933, 3.306, 10.67], [4.918, 5.649, 10.0], [9.749, 0.4, 6.754], [2.838, 5.842, 6.409], [1.874, 3.086, 9.851], [8.12, 6.401, 10.82], [6.884, 5.672, 11.571], [6.639, 9.308, 8.003], [1.596, 1.596, 6.064], [4.625, 3.715, 13.94], [2.412, 4.269, 6.124], [4.4, 8.392, 11.036], [6.992, 1.691, 10.436], [9.667, 7.594, 5.76], [8.064, 9.692, 5.245], [3.377, 5.539, 9.468], [0.899, 9.18, 9.005], [7.376, 5.182, 8.255], [8.239, 6.123, 9.222], [10.126, 4.019, 13.02], [3.218, 3.965, 9.817], [4.692, 6.586, 22.944], [4.362, 8.336, 24.755], [3.213, 10.086, 24.329], [7.17, 4.836, 24.709], [1.647, 6.947, 18.557], [9.615, 8.339, 24.752], [7.213, 10.09, 22.749], [4.366, 10.35, 20.156], [0.549, 1.336, 23.222], [6.236, 1.258, 21.231], [5.806, 4.836, 23.23], [3.284, 7.862, 20.582], [3.216, 3.086, 24.326], [1.918, 4.842, 24.705], [3.117, 5.228, 20.443], [7.219, 6.58, 22.747], [3.927, 8.891, 13.862], [0.248, 0.982, 19.182], [4.689, 3.086, 22.936], [4.688, 10.089, 22.944], [9.94, 6.59, 22.939], [1.917, 1.336, 24.695], [9.614, 4.842, 24.755], [8.207, 5.342, 18.533], [8.469, 8.546, 20.744], [8.469, 6.587, 24.332], [5.804, 1.338, 23.234], [9.612, 1.332, 24.75], [8.467, 3.087, 24.337], [5.724, 4.876, 21.095], [1.964, 3.09, 22.743], [5.845, 2.974, 20.353], [0.517, 3.699, 17.159], [7.219, 3.087, 22.751], [2.162, 0.132, 18.995], [9.94, 3.09, 22.947], [6.744, 6.648, 19.443], [1.54, 6.577, 20.546], [9.933, 10.086, 22.934], [7.173, 8.336, 24.701], [7.811, 1.609, 18.09], [1.964, 10.084, 22.742], [1.968, 6.586, 22.742], [2.138, 3.335, 20.625], [6.534, 5.971, 15.378], [4.358, 1.341, 24.755], [7.074, 10.078, 20.474], [3.216, 6.585, 24.33], [0.736, 4.812, 21.134], [4.574, 9.038, 15.678], [4.752, 6.507, 20.21], [7.728, 1.716, 16.08], [1.305, 2.777, 18.94], [3.318, 0.372, 15.333], [0.554, 4.84, 23.228], [6.074, 10.422, 15.024], [1.92, 8.338, 24.699], [3.138, 7.633, 16.298], [9.849, 4.176, 15.677], [8.467, 10.086, 24.331], [7.17, 1.341, 24.71], [2.499, 9.716, 20.753], [0.857, 8.439, 21.077], [4.36, 4.832, 24.75], [0.553, 8.34, 23.224], [5.802, 8.338, 23.23], [8.026, 5.768, 14.13], [7.409, 3.424, 19.096], [8.647, 0.776, 19.871], [3.637, 1.975, 17.37], [5.843, 1.415, 18.745], [5.962, 8.229, 21.117], [6.061, 7.789, 15.818], [2.178, 4.918, 16.85], [8.776, 7.357, 17.857], [7.693, 7.055, 20.918], [4.322, 6.26, 18.275], [10.178, 9.713, 18.122], [2.811, 6.415, 17.422], [9.716, 2.087, 17.82], [4.477, 9.932, 17.587], [2.934, 1.914, 15.742], [6.803, 1.36, 14.713], [8.883, 8.936, 17.371], [3.198, 3.072, 14.348], [10.31, 8.306, 14.368], [3.927, 2.608, 20.102], [9.649, 5.152, 14.289], [10.064, 4.912, 18.364], [0.987, 1.306, 21.07], [7.526, 9.882, 18.075], [4.142, 0.682, 18.594], [5.616, 2.583, 14.614], [0.143, 6.601, 14.508], [4.321, 6.302, 12.415], [9.168, 8.903, 15.591], [1.284, 9.222, 14.583], [7.157, 5.042, 16.92], [8.788, 5.873, 20.577]]}, "structure_after_r2SCAN": {"cell_angstrom": [10.5, 10.5, 30.0], "elements": "O Si Si O O Si Si O O Si O O O O O O Si Si O O O O O Si O O O O O Si O O Si Si Si O O O O O Si O Si O O Si O Si O O O O O O Si Si Si O Si O Si O O O O O Si Si Si O O O O O Hf O O O O O Hf O Hf O Hf O O O O Hf O O O O O Hf O Hf Hf O Hf O O Hf Hf O O O O Hf O O Hf O O Hf Hf O Hf Hf O Hf Hf O O O Hf O O O O Hf O Hf O O Hf Hf O O O O O O O O O V O O V O O V V V O Ge O Ge O O O V O O O O O O O", "tags": "100010010110110111110011000011111010011100101100100110011100101100100111222212212121221211222221122221211212112212211212111111212112211222111111111111111111111111111111111", "positions_angstrom": [[0.929, 4.037, 10.624], [0.858, 0.258, 6.632], [0.683, 7.931, 6.284], [0.767, 7.976, 7.914], [8.81, 0.07, 11.381], [5.648, 7.048, 6.538], [1.409, 3.101, 6.697], [5.242, 3.947, 12.435], [6.904, 7.275, 5.486], [2.702, 0.237, 10.815], [10.044, 8.799, 12.774], [8.52, 2.298, 8.159], [7.81, 1.607, 13.144], [4.244, 0.37, 10.32], [2.857, 6.079, 8.003], [2.626, 0.074, 12.424], [3.449, 7.337, 11.633], [7.458, 0.822, 11.756], [8.123, 7.993, 11.193], [2.074, 9.39, 10.142], [10.346, 3.455, 6.438], [1.143, 9.414, 5.75], [5.379, 5.253, 14.789], [9.333, 9.057, 11.358], [4.306, 6.373, 5.882], [8.108, 4.556, 6.938], [7.948, 8.412, 7.57], [8.141, 2.042, 5.686], [6.217, 10.311, 11.985], [7.898, 2.801, 9.606], [9.634, 5.874, 11.31], [2.636, 6.556, 10.466], [5.416, 5.352, 11.581], [8.178, 8.204, 5.95], [5.328, 9.75, 10.746], [1.36, 10.481, 8.154], [1.685, 6.778, 5.756], [1.989, 1.644, 10.5], [6.37, 9.458, 9.55], [2.325, 7.967, 12.573], [8.206, 0.493, 6.24], [6.148, 6.028, 7.686], [10.075, 4.32, 11.417], [6.993, 0.261, 7.334], [1.809, 2.177, 16.344], [2.689, 9.303, 13.429], [1.627, 2.932, 8.284], [8.802, 3.104, 6.763], [10.118, 8.997, 9.949], [5.395, 8.51, 7.268], [6.852, 3.969, 9.189], [8.989, 3.375, 10.66], [4.977, 5.66, 10.026], [9.749, 0.4, 6.754], [2.838, 5.842, 6.409], [1.946, 3.094, 9.83], [8.205, 6.436, 10.816], [6.986, 5.707, 11.592], [6.639, 9.308, 8.003], [1.596, 1.596, 6.064], [4.992, 3.886, 14.055], [2.412, 4.269, 6.124], [4.52, 8.415, 11.067], [7.076, 1.72, 10.464], [9.667, 7.594, 5.76], [8.064, 9.692, 5.245], [3.432, 5.562, 9.468], [0.899, 9.18, 9.005], [7.376, 5.182, 8.255], [8.232, 6.144, 9.218], [10.288, 4.111, 13.003], [3.286, 3.978, 9.775], [5.37, 6.918, 23.084], [5.04, 8.667, 24.895], [3.892, 10.418, 24.469], [7.849, 5.168, 24.849], [2.206, 7.187, 18.718], [10.294, 8.67, 24.892], [7.892, 10.421, 22.89], [5.02, 10.608, 20.263], [1.228, 1.668, 23.363], [6.871, 1.586, 21.356], [6.485, 5.167, 23.371], [3.925, 8.177, 20.701], [3.895, 3.417, 24.467], [2.597, 5.173, 24.845], [3.75, 5.527, 20.596], [7.898, 6.912, 22.888], [4.191, 9.038, 13.926], [0.844, 1.31, 19.279], [5.368, 3.418, 23.076], [5.366, 10.42, 23.085], [10.619, 6.921, 23.08], [2.596, 1.668, 24.835], [10.293, 5.173, 24.896], [8.727, 5.626, 18.645], [9.104, 8.849, 20.893], [9.148, 6.918, 24.472], [6.483, 1.67, 23.374], [10.291, 1.664, 24.891], [9.146, 3.419, 24.478], [6.368, 5.184, 21.22], [2.642, 3.422, 22.883], [6.43, 3.276, 20.458], [1.03, 3.984, 17.24], [7.898, 3.418, 22.891], [2.779, 0.423, 19.125], [10.618, 3.422, 23.087], [7.342, 6.977, 19.564], [2.185, 6.896, 20.713], [10.612, 10.418, 23.074], [7.852, 8.667, 24.841], [8.376, 1.862, 18.158], [2.642, 10.415, 22.882], [2.647, 6.917, 22.883], [2.731, 3.636, 20.744], [6.959, 6.21, 15.424], [5.037, 1.672, 24.895], [7.687, 10.392, 20.607], [3.895, 6.917, 24.47], [1.364, 5.137, 21.269], [4.925, 9.24, 15.707], [5.364, 6.807, 20.331], [8.208, 1.852, 16.134], [1.866, 3.108, 19.054], [3.72, 0.55, 15.447], [1.233, 5.172, 23.368], [6.432, 10.636, 15.066], [2.599, 8.67, 24.84], [3.56, 7.855, 16.413], [10.42, 4.35, 15.676], [9.146, 10.417, 24.471], [7.849, 1.672, 24.85], [3.148, 10.045, 20.882], [1.516, 8.768, 21.224], [5.039, 5.164, 24.89], [1.232, 8.671, 23.364], [6.481, 8.669, 23.371], [8.417, 5.924, 14.165], [7.954, 3.712, 19.147], [9.251, 1.071, 19.968], [4.244, 2.198, 17.456], [6.424, 1.685, 18.858], [6.614, 8.543, 21.259], [6.447, 8.034, 15.766], [2.741, 5.154, 17.0], [9.408, 7.678, 18.077], [8.316, 7.369, 21.043], [4.887, 6.535, 18.395], [10.762, 10.077, 18.145], [3.352, 6.648, 17.575], [10.249, 2.415, 17.942], [5.051, 10.163, 17.657], [3.399, 2.094, 15.911], [7.196, 1.549, 14.79], [9.456, 9.215, 17.49], [3.575, 3.295, 14.562], [10.603, 8.443, 14.388], [4.517, 2.913, 20.227], [10.031, 5.286, 14.297], [10.576, 5.211, 18.393], [1.624, 1.631, 21.185], [8.106, 10.144, 18.224], [4.753, 0.913, 18.675], [6.015, 2.787, 14.752], [0.505, 6.75, 14.488], [4.41, 6.303, 12.434], [9.561, 9.049, 15.698], [1.552, 9.395, 14.582], [7.703, 5.437, 17.003], [9.378, 6.155, 20.692]]}, "run_times": ["melt and quench of 2 cells with the learned potential PET-MAD, 64 runs (171 atoms): 2,425 to 5,981 s each on 4 vCPUs (AMD EPYC, Intel Xeon).", "r²SCAN relaxation, 128 runs (171 atoms): 120 to 1,253 s each on 16 vCPUs (AMD EPYC, Intel Xeon).", "HSE06 single point, 4 runs (171 atoms): 640 to 1,909 s each on 16 vCPUs (AMD EPYC, Intel Xeon)."]}